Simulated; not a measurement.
{"formula": "Ca2ThSi8O20", "space_group": "I422", "property": "Pockels effect", "method": {"name": "r²SCAN perturbation theory for χ⁽²⁾, the Raman tensors, the Born charges and the vibrations at Γ, in a clamped cell at 0 K and at low optical frequency", "program": "The DFT code, with our own scripts for combining those by Veithen, Gonze and Ghosez's formula", "known_error": "In our tests on ten bulk crystals with gaps over 1.5 eV in r²SCAN, a main entry was typically 16% from the measured one and 0.6 to 1.3 times it, but three or four times off against films of AlN and GaN, and other entries were rougher."}, "notes": ["r is in Voigt's notation, with x, y and z along a, b and c. Symmetry gives the entries that aren't listed, and all change sign in the inverted crystal.", "Each largest value is over all polarisations of the light and directions of the field. The field's sense, which isn't given, is the one that makes r positive, and its parts' signs follow that.", "A field E changes the refractive index n by −n³rE/2.", "The tests that give the known error had no compound of Th.", "The values leave out spin–orbit coupling.", "The remaining notes are on the crystal's structure and ground state.", "The gap in r²SCAN is typically 20 to 30% too narrow, by our tests."], "structure": {"cell": {"a": 7.478, "c": 15.041}, "sites": [["Ca", "4c", 0, 0.5, 0], ["Th", "2a", 0, 0, 0], ["Si", "16k", 0.1674, 0.2479, 0.6474], ["O", "8j", 0.2037, 0.7037, 0.25], ["O", "16k", 0.0485, 0.2463, 0.3733], ["O", "16k", 0.106, 0.2569, 0.9193]], "relaxed_in": "r²SCAN", "starting_structure": "a measured one from the Crystallography Open Database"}, "values": {"largest_r_pm_per_V": 0.25, "largest_n3r_pm_per_V": 1.06, "largest_n3r_over_the_permittivity_along_the_field_pm_per_V": 0.15, "of_the_largest_r": {"light_polarised": "at θ = 45° from z, at any φ", "field": "at θ = 90° from z and at the light's φ plus 90°", "electrons_part_pm_per_V": 0.0, "ions_part_pm_per_V": 0.25, "clamped_permittivity_along_the_field": 7.11, "vibrations_that_give_most": [{"frequency_cm-1": 157, "part_pm_per_V": 0.56, "kinetic_energy": "54% on O, 24% on Si and 17% on Th"}, {"frequency_cm-1": 187, "part_pm_per_V": -0.3, "kinetic_energy": "48% on Ca, 40% on O and 12% on Si"}]}, "r_pm_per_V": {"r41": 0.25}, "electrons_parts_pm_per_V": {"r41": 0.0}, "ions_parts_pm_per_V": {"r41": 0.25}, "refractive_indices_for_light_polarised": {"across c": 1.625, "along c": 1.611}}, "measured": ["Measured: refractive index 1.58 (ekanite, single crystal, at 589 nm, in the basal plane, natural crystalline, non-metamict).", "Measured: refractive index 1.568 (ekanite, single crystal, at 589 nm, along c, natural crystalline, non-metamict).", "Measured: refractive index 1.568 (ekanite, single crystal, at 589 nm, along c)."], "ground_state": {"method": "r²SCAN", "program": "dft", "energy_above_hull_meV_per_atom": 0, "magnetic_order": "none"}, "notes_on_the_results": {"notes": ["The electrons' response keeps r²SCAN's own gap, which is about 5.6 eV on its k-mesh, though a mesh can miss the band edges. The cell is clamped, as above its acoustic resonances, so the part that a piezoelectric strain adds is left out.", "An assumed error of 0.06 eV/Å² in the force constants could change the largest r by about 0.06 pm/V.", "The product n³r is largest for about the same light and field as r.", "The ratio of n³r to the clamped permittivity along the field is largest for about the same light and field as r."]}, "run_times": {"this_property": ["r²SCAN DFPT Raman tensors and χ⁽²⁾ with their ground state (31 atoms, 9 k-points, 3×3×3 k-mesh for the density and further k-points of its own for the field's response): 94 s on 16 vCPUs (Intel Xeon).", "r²SCAN DFPT Γ-point phonons, permittivity and Born charges with their ground state (31 atoms, 3×3×3 k-mesh, further k-points of its own for the field's response): 73 s on 16 vCPUs (AMD EPYC).", "Together these used 45 vCPU-minutes."]}}